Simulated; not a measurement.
{"material": "amorphous Si₄₆La₄₁Ta₁₃ oxide", "family": "silicate, aluminate and oxynitride glasses", "design": {"Al": 0, "Mg": 0, "Sr": 0, "La": 41, "Y": 0, "Sc": 0, "Ta": 13, "Ti": 0, "nitrogen": 0}, "nominal_atomic_percent": {"Si": 16.08, "La": 14.34, "Ta": 4.54, "O": 65.03}, "method": "A learned potential (a NEP fitted to r²SCAN) cooled 16 melts of about 402 atoms from 3647 K at 7 K/ps in LAMMPS. Anions were kept from pairing in the melts, and any percentage of N in the name is of the anions. The densities and neighbours are the potential's, at 300 K, over the 16 that stayed amorphous. The mean coordination counts the anions around a cation, which lie within 3.2 Å of La, 2.1 Å of Si and 2.6 Å of Ta. The neighbours are counted in the same way. The rest are means over small cells, which the potential quenched faster. r²SCAN in the DFT code relaxed the atoms without spin, in a cell whose volume the potential had set, and HSE06 was run on the result. A gap lies between a cell's highest filled and lowest empty levels at Γ, so tail and defect states count. The formation energy is from the elements' crystals and O₂ and N₂ molecules, with no correction. The quench is many orders of magnitude faster than any real melt's, and the glass has no hydrogen or pores, so a deposited film may be denser or lighter. This composition may crystallise or unmix when it is really melted.", "check_against_measurements": {"summary": "This method's density was compared with 56 measurements on bulk silicate, aluminate and oxynitride glasses, of which 23 were new after the potential's last refit. It was 4% low on average and 11% low at worst, in the only glass with Ta, and a change between two glasses was off by 3.7% (root mean square). Only one glass had Ti, and every one with nitrogen also had Mg, Sr, Sc, Y or La. The number density is the same quantity over the known mean mass, so it has the same errors. No deposited film was compared, and nor was any gap, formation energy or coordination number.", "properties": {"density": {"bar": "met", "least_change_taken_as_resolved": "8%"}, "number density": {"bar": "met", "least_change_taken_as_resolved": "8%"}}}, "density_g_per_cm3": {"mean": 4.861, "standard_error": 0.019}, "atoms_per_nm3": {"mean": 67.957, "standard_error": 0.249}, "mean_coordination": {"mean": 5.617, "standard_error": 0.013}, "formation_energy_ev_per_atom": {"mean": -3.29, "standard_error": 0.008}, "r2scan_gap_ev": {"mean": 4.393, "standard_error": 0.081}, "hse06_gap_ev": {"mean": 5.645, "standard_error": 0.095}, "each_glass_density_g_per_cm3": [4.949, 4.876, 4.967, 4.954, 4.904, 4.8, 4.864, 4.859, 4.917, 4.861, 4.796, 4.892, 4.862, 4.674, 4.819, 4.79], "neighbours": {"La": {"O": {"number": 7.397, "distance_angstrom": 2.577}}, "Si": {"O": {"number": 4.001, "distance_angstrom": 1.635}}, "Ta": {"O": {"number": 5.717, "distance_angstrom": 2.002}}}, "small_cells": {"asked": 6, "relaxed": 6, "with_hse06": 6, "whose_relaxation_ended_early": 0, "with_crystalline_order": 0}, "run_times": ["a learned potential's quench at 7 K/ps in LAMMPS, 4 melts to a run, 4 runs (400 to 403 atoms): 4,229 to 4,302 s each on 4 vCPUs (AMD EPYC).", "a learned potential's quench of 6 small cells in LAMMPS (83 atoms): 186 s on 4 vCPUs (AMD EPYC).", "r²SCAN relaxation, 6 runs (77 to 83 atoms): 43 to 101 s each on 16 vCPUs (AMD EPYC, Intel Xeon).", "r²SCAN single point, 6 runs (77 to 83 atoms): 7 to 13 s each on 16 vCPUs (AMD EPYC, Intel Xeon).", "HSE06 single point, 6 runs (77 to 83 atoms): 16 to 62 s each on 16 vCPUs (AMD EPYC, Intel Xeon)."]}